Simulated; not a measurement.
{"formula": "Hf3O3N2", "space_group": "Cm", "property": "point defect", "of": {"defect": "N vacancy", "site": ["N", "2a", 0.8168, 0, 0.0552]}, "method": {"name": "HSE06 supercell at one k-point, with the atoms held where r²SCAN left them after a search in PBEsol, and corrected for its size", "program": "VASP 6.6.1, with our DFT code for the band gap and the permittivities, and pydefect 0.10.1 for the correction", "known_error": "Seven anion vacancies' levels were 0.5 eV from measured ones on average."}, "notes": ["The remaining notes are on the crystal's structure and ground state.", "The gap in r²SCAN is typically 20 to 30% too narrow, by our tests."], "caution": "Some of these results are doubtful; see the notes after them.", "values": {"host_band_gap_eV": 4.55, "stable_charges": [3, 2, 1, 0, -1], "further_charges_may_be_stable": true, "transition_levels": [{"charges": "+3/+2", "above_valence_band_eV": 1.75, "below_conduction_band_eV": 2.79}, {"charges": "+2/+1", "above_valence_band_eV": 2.44, "below_conduction_band_eV": 2.11}, {"charges": "+1/0", "above_valence_band_eV": 3.97, "below_conduction_band_eV": 0.57}, {"charges": "0/-1", "above_valence_band_eV": 4.27, "below_conduction_band_eV": 0.27}]}, "structure": {"cell": {"a": 10.568, "b": 3.988, "c": 10.609, "beta": 90.64}, "sites": [["Hf", "2a", 0, 0, 0], ["Hf", "2a", 0.0063, 0, 0.3844], ["Hf", "2a", 0.055, 0, 0.6908], ["Hf", "2a", 0.6798, 0, 0.1912], ["Hf", "2a", 0.7188, 0, 0.4992], ["Hf", "2a", 0.7263, 0, 0.8844], ["O", "2a", 0.1095, 0, 0.1823], ["O", "2a", 0.5532, 0, 0.0202], ["O", "2a", 0.6149, 0, 0.6883], ["O", "2a", 0.8179, 0, 0.3276], ["O", "2a", 0.9054, 0, 0.8198], ["O", "2a", 0.9073, 0, 0.5551], ["N", "2a", 0.1588, 0, 0.8652], ["N", "2a", 0.1623, 0, 0.5205], ["N", "2a", 0.5637, 0, 0.3606], ["N", "2a", 0.8168, 0, 0.0552]], "relaxed_in": "r²SCAN", "starting_structure": "a calculated one from the Alexandria database"}, "ground_state": {"method": "r²SCAN", "program": "our DFT code", "energy_above_hull_meV_per_atom": 58, "magnetic_order": "none"}, "notes_on_the_results": {"notes": ["Charges from +3 to −1 were calculated, in a supercell of 80 atoms whose images lie 10.6 Å apart. There, at one mean-value k-point, away from Γ, VASP relaxed twelve defect structures with PBEsol, and then, with r²SCAN, the best at each charge that the defect held. A relaxation stops, often at its first step in the second functional, once it is predicted to gain under 4 meV more in the first or 8 meV in the second, and that gain is counted. One that runs out of steps may have up to 50 meV left. The size correction (after Kumagai and Oba) uses a static permittivity of 13 to 22 by axis. Of three sites it is on the one that is lowest at a charge of +3, by 0.45 and 0.59 eV in PBEsol. Its other charges were started only there, and on another site its levels may differ. Of the four sites that N has, only three were calculated.", "VASP then ran HSE06 on five of the defect's structures and on the perfect cell, with the atoms held. Those are the states that were stable in r²SCAN or might become so, and the hybrid hasn't tested any other charge. The valence-band top is the perfect cell's highest level, moved by r²SCAN's step from its k-point to the true top, and the gap of 4.5 eV is HSE06's by our DFT code. These values leave out spin–orbit coupling, which narrows the ground state's gap by 0.02 eV.", "As the Fermi level rises through the gap, the defect's charge seems to go from +3 to +2, then +1, then 0, then −1. (+3/+2) lies 1.75 eV above the valence-band top and 2.79 eV below the conduction-band bottom. (+2/+1) lies 2.44 eV above the valence-band top and 2.11 eV below the conduction-band bottom. (+1/0) lies 3.97 eV above the valence-band top and 0.57 eV below the conduction-band bottom. (0/−1) lies 4.27 eV above the valence-band top and 0.27 eV below the conduction-band bottom.", "Counting from the valence-band top, the study from r²SCAN's energies, in the same gap, has (+3/+2) at 1.63 eV; (+2/+1) at 2.39 eV; (+1/0) at 3.81 eV; (0/−1) at 4.16 eV.", "At a charge of +3, its 3 nearest Hf (at first 2.03 to 2.06 Å away) move about 0.3 Å outwards. At a charge of +2, with one unpaired electron and 71% of the atoms' spin on three Hf, its 3 nearest Hf (at first 2.03 to 2.06 Å away) move about 0.2 Å outwards. At a charge of +1, its 3 nearest Hf (at first 2.03 to 2.06 Å away) move about 0.1 Å outwards. At a charge of 0, with one unpaired electron and 78% of the atoms' spin on three Hf, its 3 nearest Hf (at first 2.03 to 2.06 Å away) move about 0.05 Å inwards. At a charge of −1, its 3 nearest Hf (at first 2.03 to 2.06 Å away) move about 0.1 Å inwards.", "The study in r²SCAN has these doubts, which the hybrid hasn't tested. With the Fermi level at the valence-band top, O on N's site and a distant vacancy of O together cost 0.9 eV less, so there this vacancy may turn into such a pair. A separate search, for the crystal's doping limits, found this defect lower, with a formation energy at the valence-band top of 7.28 eV at a charge of −1, 11.52 eV at −2, 15.96 eV at −3 and 20.67 eV at −4, though perhaps on another site. So a stable charge or a level may be missing or wrong here.", "HSE06 often makes so wide a gap too narrow, by a few tenths of an eV or, in the widest, by over 2 eV, so levels may lie further from one edge or both than is given, and one just inside the true gap may be missed.", "The remaining notes are on the crystal's structure and ground state.", "The crystal lies 58 meV per atom above another structure of this formula, one from our own calculations in space group Cmc2_1."]}, "run_times": {"this_property": ["Our DFT code, r²SCAN single point (16 atoms, 48 k-points): 26 s on 4 vCPUs (Intel Xeon).", "Our DFT code, HSE06 single point with band energies (16 atoms, 24 k-points, bands at 5 k-points): 3.0 min on 16 vCPUs (Intel Xeon).", "Our DFT code, r²SCAN single point with band energies (16 atoms, 96 k-points, bands at 4 k-points): 47 s on 4 vCPUs (Intel Xeon).", "Our DFT code, r²SCAN DFPT Γ-point phonons, permittivity and Born charges with their ground state (16 atoms, 48 k-points, further k-points of its own for the field's response): 94 s on 16 vCPUs (Intel Xeon).", "pydefect, finite-size charge corrections, 18 runs: 2 to 4 s each on 4 vCPUs (Intel Xeon), summing to 40 s.", "Its runs, timed or not, include those on the perfect crystal, and the semilocal search for the defect's structures."]}}